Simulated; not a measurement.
{"formula": "TmYO2(OH)2", "space_group": "Pm", "property": "band gap", "method": {"name": "HSE06, without phonons or spin–orbit coupling", "program": "our DFT code", "known_error": "In our tests on crystals other than halides to which it gave 4 to 6 eV, HSE06 missed 14 measured band gaps by 0.4 eV on average, nearly always too narrow, and 28 edges of absorption by as much, either way."}, "notes": ["Real 4f levels can lie within the gap, and absorb light below it.", "Coordinates of k are in the reciprocal axes of the conventional cell.", "The remaining notes are on the crystal's structure and ground state.", "Tm is calculated as trivalent, with its 4f electrons held in the core, so their moment and levels are left out. Its PAW file is pslibrary's, regenerated with an added f projector that was set by agreement with VASP.", "Tm's empty 4f level may really lie below the conduction band, and narrow the gap."], "structure": {"cell": {"a": 4.269, "b": 3.594, "c": 5.903, "beta": 109.06}, "sites": [["Tm", "1a", 0, 0, 0], ["Y", "1b", 0.3354, 0.5, 0.6223], ["O", "1a", 0.4136, 0, 0.3684], ["O", "1a", 0.4367, 0, 0.868], ["O", "1b", 0.9036, 0.5, 0.7645], ["O", "1b", 0.9143, 0.5, 0.2446], ["H", "1a", 0.6428, 0, 0.3779], ["H", "1b", 0.6802, 0.5, 0.2196]], "relaxed_in": "r²SCAN", "starting_structure": "a calculated one from the Open Quantum Materials Database"}, "values": {"band_gap_eV": 5.76, "gap_type": "indirect", "valence_top_at": "zone-boundary point k = (0, 0, 0.5)", "conduction_bottom_at": "Γ", "least_direct_gap_eV": 5.81, "least_direct_gap_at": "Γ"}, "ground_state": {"method": "r²SCAN", "program": "our DFT code", "energy_above_hull_meV_per_atom": 2, "band_gap_eV": 4.75, "magnetic_order_without_4f_moments": "none"}, "run_times": {"this_property": ["Our DFT code, HSE06 single point with band energies (8 atoms, 80 k-points, bands at 2 k-points): 28 s on 16 vCPUs (Intel Xeon)."]}}